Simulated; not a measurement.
{"formula": "Sc4NiZn3", "space_group": "P4/mmm", "property": "plasma frequency and Fermi velocity", "method": {"name": "r²SCAN", "program": "The DFT code and BoltzTraP2 26.3.1", "known_error": "In our tests on 28 metals, its plasma frequencies missed the measured ones by 13% in the median and were mostly too high, most of all in the magnets Fe and FeSn, at 1.7 and 2.6 times the measured."}, "notes": ["BoltzTraP2 interpolated the bands from 360 irreducible k-points. The sums over the Fermi surface are at 300 K, without spin–orbit coupling. The plasma frequency is Drude's, unscreened. All electrons are taken to have one mean free path λ, which isn't calculated. Correlations that make electrons heavier are left out."], "values": {"plasma_frequency_eV": 4.48, "rms_fermi_velocity_1e5_m_per_s": 4.41, "resistivity_times_mean_free_path_1e-16_ohm_m2": 11.4, "lowest_plasma_frequency_eV": 4.11, "highest_plasma_frequency_eV": 4.65, "resistivity_times_mean_free_path_along_best_axis_1e-16_ohm_m2": 10.7, "resistivity_times_mean_free_path_along_worst_axis_1e-16_ohm_m2": 13.0}, "structure": {"cell": {"a": 3.271, "c": 13.236}, "sites": [["Sc", "2g", 0, 0, 0.1143], ["Sc", "2g", 0, 0, 0.3713], ["Ni", "1c", 0.5, 0.5, 0], ["Zn", "1d", 0.5, 0.5, 0.5], ["Zn", "2h", 0.5, 0.5, 0.2436]], "relaxed_in": "r²SCAN", "starting_structure": "a calculated one from the Alexandria database"}, "ground_state": {"method": "r²SCAN", "program": "dft", "energy_above_hull_meV_per_atom": 4, "magnetic_order": "none"}, "notes_on_the_results": {"notes": ["The plasma frequency is 4.65 eV in the ab plane and 4.11 along c, with a root mean square of 4.48. On their own k-mesh, these sums have 0.70 states per eV and atom at the Fermi level.", "The resistivity times λ is 10.7 × 10⁻¹⁶ Ω m² in the ab plane and 13.0 along c, with a harmonic mean of 11.4."]}, "run_times": {"this_property": ["r²SCAN single point with band energies, 2 runs (8 atoms, 288 k-points): 14 s (bands at 70 k-points) and 19 s (bands at 156 k-points) on 4 vCPUs (AMD EPYC).", "r²SCAN single point with band energies, 3 runs (8 atoms, 288 k-points): from 9 s to 11 s (both of those: bands at 320 k-points) on 16 vCPUs (AMD EPYC), summing to 29 s.", "BoltzTraP2, band interpolation and Boltzmann transport, 3 runs (8 atoms, 7 bands): from 5 s (360 irreducible k-points) to 7 s (70 irreducible k-points) on 4 vCPUs (AMD EPYC), summing to 18 s.", "Together these used 11 vCPU-minutes."]}}